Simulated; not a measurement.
{"formula": "ZnNi3(P2O7)2", "space_group": "P2_1/c", "property": "electric field gradients and quadrupole couplings", "method": {"name": "r²SCAN+U (U = 2.4 eV on Ni)", "program": "our DFT code", "known_error": "In our tests on 74 crystals, none a known magnet or with a U, 83 quadrupole couplings lay typically 10% from the measured ones, but small ones can be far off, and in four salts with nearly degenerate d orbitals Fe's Mössbauer splittings were mostly 1.6 to 3 times too large."}, "notes": ["The gradients are for atoms at rest. Vzz is the tensor's principal value of largest size. A coupling is the size of eQVzz/h, for the isotope's tabulated quadrupole moment Q (Stone, IAEA, INDC(NDS)-0833, 2021). A site's number counts its element's sites in the structure's order.", "The gradients are those of the magnetic state, whose order, uneven filling of the orbitals or slight distortion can give a site a gradient or an asymmetry that the structure's symmetry forbids. Where it makes a site's atoms differ, the largest is given. An NQR line leaves out the hyperfine field of that order, which would split it.", "The remaining notes are on the crystal's structure and ground state.", "In our tests on oxides of divalent Mn or Ni, the gap in r²SCAN with a U was mostly too narrow, by up to 1.8 eV.", "r²SCAN+U can choose the wrong magnetic order, or give one to a crystal that really has none."], "caution": "Some of these results are doubtful; see the notes after them.", "structure": {"cell": {"a": 7.207, "b": 7.27, "c": 9.58, "beta": 113.9}, "sites": [["Zn", "2a", 0, 0, 0], ["Ni", "2b", 0.5, 0, 0], ["Ni", "4e", 0.32, 0.1281, 0.4789], ["P", "4e", 0.0869, 0.0962, 0.6961], ["P", "4e", 0.3629, 0.7031, 0.1844], ["O", "4e", 0.1229, 0.2422, 0.5955], ["O", "4e", 0.1271, 0.5553, 0.8264], ["O", "4e", 0.1584, 0.5956, 0.153], ["O", "4e", 0.2244, 0.1277, 0.8666], ["O", "4e", 0.2983, 0.6161, 0.5973], ["O", "4e", 0.4764, 0.5831, 0.1152], ["O", "4e", 0.4689, 0.7131, 0.3575]], "relaxed_in": "r²SCAN+U (U = 2.4 eV on Ni)", "starting_structure": "a calculated one from the Materials Project"}, "values": {"sites": {"Zn": {"Vzz_1e21_V_per_m2": 9.52, "asymmetry": 0.04, "Vzz_axis": "at 89° to its shortest bond (to O)", "isotope": "67Zn", "quadrupole_coupling_size_MHz": 28.1, "highest_NQR_line_MHz": 8.42}, "Ni1": {"Vzz_1e21_V_per_m2": -5.19, "asymmetry": 0.43, "isotope": "61Ni", "quadrupole_coupling_size_MHz": 20.3, "highest_NQR_line_MHz": 10.5}, "Ni2": {"Vzz_1e21_V_per_m2": 4.1, "asymmetry": 0.09, "isotope": "61Ni", "quadrupole_coupling_size_MHz": 16.0, "highest_NQR_line_MHz": 8.03}, "P1": {"Vzz_1e21_V_per_m2": 6.51, "asymmetry": 0.56}, "P2": {"Vzz_1e21_V_per_m2": 5.78, "asymmetry": 0.21}, "O1": {"Vzz_1e21_V_per_m2": 9.4, "asymmetry": 0.97, "isotope": "17O", "quadrupole_coupling_size_MHz": 5.82, "highest_NQR_line_MHz": 1.55}, "O2": {"Vzz_1e21_V_per_m2": 8.65, "asymmetry": 0.41, "isotope": "17O", "quadrupole_coupling_size_MHz": 5.35, "highest_NQR_line_MHz": 1.56}, "O3": {"Vzz_1e21_V_per_m2": 13.6, "asymmetry": 0.3, "isotope": "17O", "quadrupole_coupling_size_MHz": 8.44, "highest_NQR_line_MHz": 2.49}, "O4": {"Vzz_1e21_V_per_m2": 8.53, "asymmetry": 0.41, "isotope": "17O", "quadrupole_coupling_size_MHz": 5.28, "highest_NQR_line_MHz": 1.54}, "O5": {"Vzz_1e21_V_per_m2": -9.29, "asymmetry": 0.94, "isotope": "17O", "quadrupole_coupling_size_MHz": 5.75, "highest_NQR_line_MHz": 1.54}, "O6": {"Vzz_1e21_V_per_m2": 8.99, "asymmetry": 0.96, "isotope": "17O", "quadrupole_coupling_size_MHz": 5.56, "highest_NQR_line_MHz": 1.48}, "O7": {"Vzz_1e21_V_per_m2": 10.4, "asymmetry": 0.75, "isotope": "17O", "quadrupole_coupling_size_MHz": 6.47, "highest_NQR_line_MHz": 1.78}}}, "ground_state": {"method": "r²SCAN+U", "program": "our DFT code", "energy_above_hull_meV_per_atom": 44, "magnetic_order": "antiferromagnetic"}, "notes_on_the_results": {"notes": ["Among the atoms of Zn, Vzz lies along 2 different directions.", "The gradient at Ni1 and Ni2 is less sure than the known error says. In our repeats of gradients over 0.3 × 10²¹ V/m² that passed our other checks, our DFT code's and VASP's sizes differed by over a quarter at 17 of 48 sites of Ni and 12 of 44 of Ir, against 4% of all others.", "Where the asymmetry is near 1, Vzz's sign and axis say little."]}, "run_times": {"this_property": ["Our DFT code, r²SCAN+U single point with electric field gradients (44 atoms, 90 k-points, spin-polarised): 1.8 min on 16 vCPUs (AMD EPYC)."]}}